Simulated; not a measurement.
{"formula": "In2TeSe2", "space_group": "I4_1md", "property": "point defect", "of": {"defect": "In vacancy"}, "method": {"name": "r²SCAN+rVV10 supercell at one k-point, searched from several starting structures in PBEsol, corrected for its size, and set against HSE06's band edges", "program": "VASP 6.6.1, with our DFT code for the band edges and the permittivity, and pydefect 0.10.1 for the correction", "known_error": "This sort of defect wasn't checked systematically, but donors' levels deeper than 0.1 eV were 0.4 eV from measured ones on average, and anion vacancies' 0.6 eV; formation energies were 0.5 eV off for Schottky and Frenkel pairs, nearly all in halides, and a like calculation of neutral oxygen vacancies was 0.8 eV off."}, "notes": ["Charges from +1 to −3 were calculated, in a supercell of 50 atoms whose images lie 11.4 Å apart. There, at one mean-value k-point, away from Γ, VASP relaxed 31 defect structures with PBEsol, and then, with r²SCAN+rVV10, the best at each charge that the defect held. A relaxation stops, often at its first step in the second functional, once it is predicted to gain under 4 meV more in the first or 8 meV in the second, and that gain is counted. One that runs out of steps may have up to 50 meV left. The size correction (after Kumagai and Oba) uses a static permittivity of 7.5 to 9.4 by axis.", "The remaining notes are on the crystal's structure and ground state.", "The gap in r²SCAN+rVV10 is typically 20 to 30% too narrow, by our tests.", "With spin–orbit coupling a gap in r²SCAN+rVV10 is usually too narrow, so it needn't be nearer the real one than the gap without."], "caution": "Some of these results are doubtful; see the notes after them.", "values": {"host_band_gap_eV": 2.2, "stable_charges": [1, -1, -3], "transition_levels": [{"charges": "+1/-1", "above_valence_band_eV": 0.79, "below_conduction_band_eV": 1.41}, {"charges": "-1/-3", "above_valence_band_eV": 1.77, "below_conduction_band_eV": 0.43}], "formation_energy_with_fermi_level_at_valence_band_top_eV": {"+1": 1.28, "-1": 2.87, "-3": 6.41}, "formation_energy_with_fermi_level_in_mid_gap_eV": 1.77, "growth_for_these_energies": {"favours_the_defect": "most", "chemical_potentials_from_elements_at_0_K_eV": {"In": -1.03}, "in_equilibrium_with": ["the phases into which the crystal would decompose, in its place", "solid In₂Te₃ from our own calculations", "solid In₂Te₅ from the Materials Project"]}, "opposite_growth": {"chemical_potentials_from_elements_at_0_K_eV": {"In": -0.64}, "in_equilibrium_with": ["the phases into which the crystal would decompose, in its place", "solid In₂Te₃ from our own calculations", "solid In₇Te₁₀ from the Materials Project"], "adds_to_formation_energy_eV": 0.39}}, "structure": {"cell": {"a": 7.698, "c": 11.441}, "sites": [["In", "8b", 0, 0.2301, 0], ["Te", "4a", 0, 0, 0.5944], ["Se", "8b", 0, 0.2458, 0.2265]], "relaxed_in": "r²SCAN+rVV10", "starting_structure": "a calculated one, made by putting other elements into a structure from the Materials Project or the Crystallography Open Database and relaxing it with the learned potential PET-OMat"}, "ground_state": {"method": "r²SCAN+rVV10", "program": "our DFT code", "energy_above_hull_meV_per_atom": 9, "magnetic_order": "none"}, "notes_on_the_results": {"notes": ["Aligned by the mean electrostatic potential, HSE06's valence-band top lies 0.25 eV below r²SCAN+rVV10's, and its conduction-band bottom 0.20 eV above r²SCAN+rVV10's, whose gap is 1.76 eV with the supercell's settings. These values leave out spin–orbit coupling, which narrows the ground state's gap by 0.16 eV. Unless it is said below, a deep level stays put while those edges move, so its depth changes by that edge's shift.", "The level (+1/−1) takes more than one electron at once (negative U), and there the charge 0 lies 0.60 eV higher by a hydrogen-like estimate. The level (−1/−3) takes more than one electron at once (negative U), and there the charge −2 lies 0.25 eV higher with its hole self-trapped (and its self-interaction taken out).", "At a charge of −3, its 3 nearest Se (at first 2.59 to 2.65 Å away) move by up to 0.1 Å outwards and 0.2 Å inwards, and its nearest Te (at first 2.74 Å away) moves about 0.85 Å outwards. At a charge of −1, one Te atom nearby moves 1.4 Å towards the site, and then has 1 Se at 2.58 Å and 1 In at 2.78 Å. At a charge of +1, one Te atom nearby moves 1.2 Å towards the site, and then has 1 Se at 2.59 Å and 1 In at 2.76 Å, and 4 atoms have between them formed 1 Se–Se bond of 2.41 Å and 1 Se–Te bond of 2.59 Å.", "These energies put the crystal 9 meV per atom above its competing phases of other formulas, which is within the functional's error, so it is taken as level with them, which narrows the chemical potentials' range or fixes them.", "The following capture's numbers are only for information, and aren't settled, since one of its two states is never stable. At a charge of −2 the defect can capture an electron from the conduction-band bottom, which frees 0.68 eV. The atoms then move, by 9.4 amu^½ Å in mass-weighted distance, and give 0.49 eV to phonons, so the emission peaks at 0.19 eV. Of that relaxation, 0.10 eV is the correction for the cell's size, mostly for the ions' polarisation beyond it. The motion and its forces are only those within the cell. By the forces that set off that motion, the phonons' mean energy is 13 meV, and so the Huang–Rhys factor is 37. That makes the band 0.19 eV wide at half its height in the cold, and 0.38 eV at 300 K. The two states' parabolas cross 0.02 eV up, which is the classical barrier to capture without light. Any error in HSE06's gap passes into these energies. This capture is at the level (−2/−3), 1.52 eV above the valence-band top and 0.68 eV below the conduction-band bottom. That isn't among the levels above, since the state at a charge of −2 misses being stable by 0.25 eV where it comes nearest. In that state the hole traps itself. 33% of its orbital is on one Se, with 49% in all on two Te, up to 6.2 Å away. The Se's 2 bonds to In, of 2.50 to 2.56 Å, lengthen by 0.06 Å. The Se moves 0.29 Å relative to those neighbours.", "At a charge of −1 at least one starting structure didn't settle, or rearranged the whole cell, and is left out. At a charge of −1 or above, the vacancy's holes can bond the anions around it in many ways. So further starting structures brought those anions together, or moved one towards the empty site. The most promising new structures, if any, were also relaxed in r²SCAN+rVV10, and count where it finds them clearly lower. A still lower one isn't ruled out.", "With the Fermi level at the valence-band top, the formation energy is 4.89 eV at a charge of −2. By these runs that charge is never stable.", "With the Fermi level less than 0.07 eV below the conduction-band bottom its energy is below zero, so it would form until it had pushed the Fermi level back.", "The size correction reaches 2.0 eV, so the energy at a charge of −3 is less sure. Only the nearest neighbours are listed, so longer bonds may be left out."]}, "run_times": {"this_property": ["Our DFT code, r²SCAN single point, 2 runs (10 atoms): 5 s (3×3×3 k-mesh) and 22 s (5×5×5 k-mesh) on 4 vCPUs.", "Our DFT code, r²SCAN single point with band energies (10 atoms, 3×3×3 k-mesh, bands at 42 k-points): 10 s on 16 vCPUs (Intel Xeon).", "Our DFT code, r²SCAN single point with band energies, 2 runs (10 atoms): 6 s (3×3×3 k-mesh, bands at 3 k-points) and 13 s (75 k-points, bands at 4 k-points) on 4 vCPUs.", "Our DFT code, HSE06 single point with band energies (10 atoms, 3×3×3 k-mesh, bands at 1 k-point): 40 s on 16 vCPUs (Intel Xeon).", "Our DFT code, r²SCAN DFPT Γ-point phonons, permittivity and Born charges with their ground state (10 atoms, 75 k-points, further k-points of its own for the field's response): 46 s on 16 vCPUs (AMD EPYC).", "pydefect, finite-size charge corrections, 38 runs: 2 to 4 s each on 4 vCPUs, summing to 96 s.", "Its runs, timed or not, include those on the perfect crystal, and any on an element, but not those behind its hull of competing phases."]}}